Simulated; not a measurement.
{"formula": "YNiSb", "space_group": "F-43m", "property": "relaxed structure and ground state", "method": {"name": "PBE+D3", "program": "dft", "in_general": "The crystal is relaxed with density functional theory in a plane-wave PAW code, using PBE+D3, with spin. That is PBE, a GGA functional, with the D3(BJ) correction for dispersion forces. DFT starts from a learned potential's guess (PET-MAD or PET-OMat) where that lies near the starting structure, and from the starting structure too where the guess goes far. A few collinear magnetic orders are tried wherever a moment survives, and the relaxation keeps the starting symmetry unless such an order lowers it. All this is at 0 K, for perfectly ordered crystals, without zero-point energy, spin–orbit coupling or a Hubbard U."}, "structure": {"cell": {"a": 6.283}, "sites": [["Y", "4a", 0, 0, 0], ["Ni", "4c", 0.25, 0.25, 0.25], ["Sb", "4b", 0.5, 0.5, 0.5]], "relaxed_in": "PBE+D3", "starting_structure": "a measured one from the Crystallography Open Database", "before_relaxation": {"space_group": "F-43m", "cell": {"a": 6.312}, "sites": [["Y", "4a", 0, 0, 0], ["Ni", "4c", 0.25, 0.25, 0.25], ["Sb", "4b", 0.5, 0.5, 0.5]]}}, "values": {"volume_Å3_per_atom": 20.67, "density_g_per_cm3": 7.21, "formation_energy_eV_per_atom": -0.947, "band_gap_eV": 0.32, "least_direct_gap_eV": 1.23, "magnetic_order": "none"}, "measured": ["Measured at an unlisted temperature: a = 6.312 Å (Proc. Rare Earth Res. Conf., 11th 2, 642, 1974; COD 1523479). The relaxed volume is 1.4% smaller."], "notes_on_the_results": {"notes": ["Relaxed YNiSb: space group F-43m, 3 atoms in the primitive cell, 20.67 Å³ per atom, 7.21 g/cm³", "Neighbours: Y has 4 Ni at 2.72 Å and 6 Sb at 3.14 Å. Ni has 4 Sb at 2.72 Å and 4 Y at 2.72 Å. Sb has 4 Ni at 2.72 Å and 6 Y at 3.14 Å.", "Formation energy: −0.947 eV per atom, from hcp Y (space group P6_3/mmc), ferromagnetic fcc Ni (space group Fm-3m) and rhombohedral Sb (space group R-3m).", "Magnetism: no moments survive from a start with parallel spins.", "Band gap (PBE+D3): 0.32 eV, indirect, from Γ to X. The least direct gap is 1.23 eV, at a point near k = (0.17, 0.06, 0). Here k is in the reciprocal axes of the conventional cell."]}, "run_times": {"this_calculation": ["PBE+D3 single point, 5 runs (3 atoms): from 1 s (864 k-points) to 4 s (5×5×5 k-mesh, spin-polarised) on 4 vCPUs, summing to 9 s.", "PBE+D3 relaxation (3 atoms, 7×7×7 k-mesh, 5 steps): 4 s on 4 vCPUs (AMD EPYC).", "PBE+D3 single point with band energies, 3 runs (3 atoms, 7×7×7 k-mesh): from 1 s (bands at 11 k-points) to 3 s (bands at 73 k-points) on 4 vCPUs, summing to 6 s.", "s-dftd3, D3 dispersion energies at several volumes (3 atoms): 1 s on 4 vCPUs (AMD EPYC).", "Together these used 80 vCPU-seconds."]}}